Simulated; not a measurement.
{"formula": "ZnFeP2O7", "space_group": "P-1", "property": "effective masses", "method": {"name": "r²SCAN+U without spin–orbit coupling or phonons, as the bare bands' conductivity masses, averaged over each edge's carriers at 300 K", "program": "The DFT code and BoltzTraP2 26.3.1"}, "notes": ["A carrier's mass is the harmonic mean over directions.", "The distance to the next band is the least at one k-point, among the states within 0.1 eV of the edge.", "The moments are held in their order, which a real crystal may have lost at 300 K. Another order, even of nearly the same energy, can halve or double a heavy mass.", "Values are capped at 50 mₑ. A heavier mass is only rough, and the interpolation's noise can make it far too light.", "These masses can depend strongly on the U, and with the same U two codes differed by a quarter in one of our tests. Real carriers in such a crystal may hop as small polarons, which are left out.", "The remaining notes are on the crystal's structure and ground state.", "In our tests on oxides, the gap in r²SCAN with a U missed measured ones by 0.5 eV on average, and was about as often too wide as too narrow.", "r²SCAN+U can choose the wrong magnetic order, or give one to a crystal that really has none."], "caution": "Some of these results are doubtful; see the notes after them.", "values": {"electron_mass_mₑ": 0.81, "electron_masses_by_direction_mₑ": {"at 13° from the normal to the bc plane": 0.73, "at 4° from c": 0.79, "at 17° from b": 0.96}, "electron_density_of_states_mass_mₑ": 0.71, "effective_density_of_conduction_states_at_300_K_per_cm3": 1.5e+19, "distance_to_the_next_conduction_band_of_its_spin_eV": 0.16, "hole_mass_mₑ": "over 50", "hole_masses_by_direction_mₑ": {"at 2° from [1−10]": "over 50", "at 22° from the normal to the ab plane": "over 50", "at 15° from [111]": "over 50"}, "hole_density_of_states_mass_mₑ": 31, "effective_density_of_valence_states_at_300_K_per_cm3": 4.3e+21, "distance_to_the_next_valence_band_of_its_spin_eV": 0.01}, "structure": {"cell": {"a": 5.554, "b": 6.318, "c": 7.366, "alpha": 82.27, "beta": 86.44, "gamma": 72.38}, "sites": [["Zn", "2i", 0.1776, 0.3455, 0.3446], ["Fe", "2i", 0.2337, 0.8444, 0.8056], ["P", "2i", 0.2795, 0.8024, 0.3898], ["P", "2i", 0.3032, 0.3177, 0.9081], ["O", "2i", 0.1158, 0.6456, 0.4275], ["O", "2i", 0.1239, 0.0431, 0.3315], ["O", "2i", 0.1387, 0.5509, 0.8333], ["O", "2i", 0.1829, 0.1367, 0.8935], ["O", "2i", 0.3958, 0.3124, 0.0997], ["O", "2i", 0.4443, 0.7232, 0.2148], ["O", "2i", 0.4481, 0.7839, 0.5509]], "relaxed_in": "r²SCAN+U (U = 2.5 eV on Fe)", "starting_structure": "a calculated one from the Materials Project"}, "ground_state": {"method": "r²SCAN+U", "program": "dft", "energy_above_hull_meV_per_atom": 6, "magnetic_order": "antiferromagnetic"}, "notes_on_the_results": {"notes": ["Holes: 99 mₑ at 2° from [1−10], 820 at 22° from the normal to the ab plane and 3700 at 15° from [111], with a harmonic mean of 260. Their density-of-states mass, with all bands and valleys, is 30.8 mₑ. At the edge's own wavevector, the next band of its spin lies 0.03 eV lower. Among the states within 0.1 eV of the edge, that vertical distance falls to about 0.01 eV.", "The magnetic cell is twice as large as the crystal's primitive cell. That folds the bands, so the next band can be the same one, brought from another wavevector."], "on_the_method": {"known_error": "We have no test on magnets or on bands as narrow as its holes', whose masses depend strongly on the functional and the U, and whose real carriers often hop as small polarons."}}, "run_times": {"this_property": ["r²SCAN+U single point with band energies, 6 runs (44 atoms, 90 k-points, spin-polarised): from 53 s (bands at 1 k-point) to 4.0 min (bands at 320 k-points) on 16 vCPUs (AMD EPYC), summing to 14 min.", "BoltzTraP2, band interpolation and Boltzmann transport (44 atoms, 14 bands, 258 irreducible k-points): 7 s on 4 vCPUs (AMD EPYC).", "Together these used 3.8 vCPU-hours."]}}